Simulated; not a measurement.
{"formula": "Y3Fe5O12", "space_group": "Ia-3d", "property": "the electronic and static permittivities, Born charges and optical vibrations at Γ", "method": {"name": "the dielectric response, starting from the crystal as relaxed in RPBE", "program": "our DFT code", "run_in": "RPBE", "as_run": ["Our DFT code calculated the response to a field and the vibrations at Γ by perturbation theory in RPBE, for the relaxed crystal, in its magnetic order."], "by_quantity": ["birefringence: RPBE, of the electrons alone, at long wavelengths; in size", "refractive index: RPBE, of the electrons alone, at long wavelengths"], "in_general": "Perturbation theory gives the electronic permittivity and, except in most magnets, the Born charges. Where it can't take the ground state's functional, another stands in. Harmonic vibrations give the ions' part. Against measurements, r²SCAN's electronic permittivity was typically 5% off (HSE06's 2%), at worst 31% high or 66% low, and the top frequency 3%. Across 120 crystals, r²SCAN's static permittivity was typically 4% off below 20, and 21% above. Our DFT code gives the electrons' response and force constants. A repeat uses VASP. Our own scripts take slopes where runs give only forces or Berry phases, impose symmetry and sum rules, find the modes, and apply Gonze and Lee's formulas.", "caveats": ["In our tests r²SCAN's ε∞ was 7% above measurement in GaAs, but 29% in Cu₂O, whose band edge has d states."]}, "notes": ["Our DFT code calculated the response to a field and the vibrations at Γ by perturbation theory in RPBE, for the relaxed crystal, in its magnetic order."], "caution": "Some of these results are doubtful; see the notes after them.", "structure": {"cell": {"a": 12.547}, "sites": [["Y", "24c", 0.125, 0, 0.25], ["Fe", "16a", 0, 0, 0], ["Fe", "24d", 0.375, 0, 0.25], ["O", "96h", 0.0268, 0.0558, 0.651]], "relaxed_in": "RPBE", "starting_structure": "a measured one from the Crystallography Open Database"}, "values": {"electronic_permittivity": 8.44, "static_permittivity": 30.3, "refractive_index": 2.906, "birefringence": 0, "lowest_optical_vibration_at_Γ_in_cm⁻¹": 75, "highest_vibration_at_Γ_without_the_longitudinal_shift_in_cm⁻¹": 647, "highest_vibration_at_Γ_with_the_longitudinal_shift_in_cm⁻¹": 647}, "notes_on_the_results": {"notes": ["Electronic permittivity ε∞, with the ions held: 8.44. Well below the gap and above the vibrations, the mean gives a refractive index of 2.906. In RPBE, whose gaps are usually too narrow, the least direct gap is only 0.86 eV, so the index and the figures that follow from it may be too large. In our tests r²SCAN's ε∞ was 7% above measurement in GaAs, but 29% in Cu₂O, whose band edge has d states.", "Born charges in e, as means over directions: Y +3.96, Fe1 +4.97, Fe2 +2.67 (principal values +2.19, +2.19 and +3.61), O −2.48 (principal values −3.48, −2.08 and −1.90).", "Static permittivity, with the ions free and the cell held: 30.3. Of the 21.9 that the ions add to the mean, 3.89 comes from the vibration at 262 cm⁻¹ (kinetic energy 83% O and 12% Fe), 3.47 from that at 217 cm⁻¹ (78% Fe and 17% O) and 2.70 from that at 275 cm⁻¹ (76% O and 19% Fe). The lowest vibration that adds 0.1 or more is at 75 cm⁻¹ (62% Y and 32% Fe), and adds 1.41. The polar vibrations' mean frequency, weighted by what each adds and taken over inverse squares, is 148 cm⁻¹.", "Optical vibrations at Γ, without the longitudinal shift, run from 75 to 647 cm⁻¹, and number 237. The lowest one's kinetic energy is 62% Y and 32% Fe, and the highest one's 82% O and 18% Fe. With the field that a long polar wave brings, the polar vibrations reach 607 cm⁻¹ at most, so the highest frequency is still the 647 of one that isn't polar."], "on_the_method": {"caveats": ["In RPBE, whose gaps are usually too narrow, the least direct gap is only 0.86 eV, so the index and the figures that follow from it may be too large."]}}, "run_times": {"this_calculation": ["Our DFT code, RPBE DFPT Γ-point phonons, permittivity and Born charges with their ground state (80 atoms, 3×3×3 k-mesh, 4×4×4 k-mesh for the field's response in a reduced basis, spin-polarised): 57 min on 32 vCPUs (AMD EPYC)."]}}